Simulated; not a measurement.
{"formula": "Ba2MgGa2As4", "space_group": "C2/m", "property": "refractive index and optical absorption", "method": {"name": "r²SCAN+rVV10 by independent particles, moved to HSE06's gap, without excitons, local fields, phonons or spin–orbit coupling", "program": "dft", "known_error": "In our tests on 54 crystals with direct gaps over 1.2 eV, it missed the refractive index measured below the gap by 3% on average, while Abbe numbers were about a quarter too high, and absorption near the edge was often only half the measured."}, "notes": ["Coordinates of k are in the reciprocal axes of the conventional cell."], "caution": "The crystal's structure or ground state is in some doubt; see the notes after the results.", "structure": {"cell": {"a": 15.852, "b": 4.05, "c": 7.523, "beta": 108.85}, "sites": [["Ba", "4i", 0.1227, 0, 0.5479], ["Mg", "2a", 0, 0, 0], ["Ga", "4i", 0.334, 0, 0.0171], ["As", "4i", 0.2132, 0, 0.1899], ["As", "4i", 0.4831, 0, 0.2358]], "relaxed_in": "r²SCAN+rVV10", "starting_structure": "a calculated one from the Alexandria database"}, "values": {"refractive_index_at_long_wavelengths": 3.34, "electronic_permittivity": 11.2, "refractive_index_at_589_nm": 3.9, "refractive_index_at_589_nm_by_polarisation": {"at 3° from c": 3.75, "along b": 3.75, "nearly perpendicular to the bc plane": 4.19}, "birefringence_at_long_wavelengths": 0.162, "birefringence_at_589_nm": 0.44, "abbe_number": null, "onset_of_direct_absorption_at_1_per_μm_eV": 1.03, "onset_above_band_gap_eV": 0.56, "onset_of_direct_absorption_at_10_per_μm_eV": 1.98, "direct_absorption_at_589_nm_per_μm": 14, "efficiency_of_an_ideal_solar_cell_0.5_μm_thick_by_direct_absorption_percent": 8.4}, "ground_state": {"method": "r²SCAN+rVV10", "program": "dft", "energy_above_hull_meV_per_atom": 64, "magnetic_order": "none"}, "notes_on_the_results": {"notes": ["Every transition is moved up by 0.31 eV, which makes the least direct gap 0.79 eV, as in HSE06. The band gap in HSE06 is 0.46 eV, and without phonons nothing is absorbed between the two.", "The transition across r²SCAN+rVV10's least direct gap, at the zone-boundary point k = (1, 0, −0.5), is forbidden or nearly so: its Kane energy 2|p|²/m is under 0.01 eV. The first transition at that point whose mean Kane energy is 1 eV or more lies 1.59 eV higher.", "Some polarisation reaches 1 per μm at 0.97 eV, and at 1.50 eV all of them do, a spread of 0.53 eV. The first polarisation lies along b and the last at 39° from c, 90° apart.", "Up to 8 eV, the mean ε₂, smoothed by 0.1 eV, has a peak of 16 at 4.0 eV.", "Light of 589 nm lies above the direct gap, so the index there is the real part of a complex one, which we haven't tested and which can change fast with the wavelength. The mean index doesn't rise from 656 nm to 486, where it is 3.90 and 3.84, so it has no Abbe number.", "Sunlight (AM1.5G) offers 66.8 mA/cm² above the band gap of 0.46 eV, of which a film 500 nm thick on a mirror, with no reflection at its front, absorbs 45.5 by direct transitions. With only the radiative loss of a perfect absorber with that gap, a film's efficiency would be 8.4%. With so indirect a gap a real film also absorbs with a phonon's help, as silicon does, and could be far more efficient.", "The onsets share the error of HSE06's gap. In our tests on 27 semiconductors to which it gave under 1 eV, HSE06 missed the measured gap by 0.2 eV on average.", "The remaining notes are on the crystal's structure and ground state.", "In r²SCAN+rVV10, a gap as narrow as this crystal's is often half the real one, or less."]}, "run_times": {"this_property": ["HSE06 single point with band energies, 4 runs (9 atoms, 80 k-points): from 28 s (bands at 10 k-points) to 30 s (bands at 5 k-points) on 16 vCPUs (AMD EPYC), summing to 1.9 min.", "r²SCAN+rVV10 single point with independent-particle optics (9 atoms, 160 k-points, 80-point k-mesh for the optics, 110 bands, k·p interpolation between the k-points): 82 s on 4 vCPUs (AMD EPYC).", "r²SCAN+rVV10 single point with independent-particle optics (9 atoms, 160 k-points, 1 k-point for the optics, 22 empty bands): 45 s on 4 vCPUs (AMD EPYC).", "Together these used 39 vCPU-minutes."]}}